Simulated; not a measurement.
{"formula": "Ta3CoAl2N", "space_group": "Fd-3m", "property": "magnetic moments under pressure", "method": {"name": "r²SCAN, from cells of slightly less and more volume with the shape and atoms relaxed, at 0 K", "program": "dft", "known_error": "In our tests of r²SCAN on three strongly magnetic metals, the net moment's fall with pressure was within 12% of the measured one in two of them, but three times too small in YFe₂, and in 29 crystals whose d ln m/d ln V was 1 or more, another meta-GGA found no magnetic order in half, and typically differed by a factor of two in the rest."}, "notes": ["The values leave out spin–orbit coupling.", "The remaining notes are on the crystal's structure and ground state.", "r²SCAN can give a metal moments that are too large, or that the real one lacks, and can choose the wrong order."], "structure": {"origin_choice": 2, "cell": {"a": 11.476}, "sites": [["Ta", "48f", 0.4353, 0.125, 0.125], ["Co", "16c", 0, 0, 0], ["Al", "32e", 0.2071, 0.2071, 0.2071], ["N", "16d", 0.5, 0.5, 0.5]], "relaxed_in": "r²SCAN", "starting_structure": "a guess, made by putting other elements into another crystal's structure, and relaxing or resizing it with learned potentials"}, "values": {"log_moment_slope_with_log_volume": 5.65, "hydrostatic_bulk_modulus_GPa": 226}, "ground_state": {"method": "r²SCAN", "program": "dft", "energy_above_hull_meV_per_atom": 0, "magnetic_order": "antiferromagnetic"}, "notes_on_the_results": {"notes": ["With 2% less and more volume (steps of 0.02 in ln V), and the shape and atoms relaxed, in the same magnetic order, the pressure changes by +4.71 and −4.34 GPa, which is a bulk modulus of 226 GPa.", "The integral of the spin density's size, which is 0.19 μB per atom, changes by −12.42% when squeezed and by +10.17% when stretched, so d ln m/d ln V is 5.65."]}, "run_times": {"this_property": ["r²SCAN relaxation in a fixed cell, 5 runs (56 atoms, 108 k-points, spin-polarised): from 2.5 min (2 steps) to 6.8 min (3 steps) on 16 vCPUs, summing to 21 min."]}}